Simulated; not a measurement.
{"formula": "Sc3Se2S", "space_group": "Immm", "property": "surface energy and work function", "of": {"face": "(0 1 0)", "termination": "Sc3Se2S, with Sc3Se2S at 2.67 Å beneath it as cut"}, "method": {"name": "r²SCAN on a slab", "program": "dft", "known_error": "In our r²SCAN tests, work functions were 0.2 eV too low on average and up to 0.7 (37 faces of 16 crystals), and five elements' mean surface energies within 21% of measurement; compounds' are untested."}, "notes": ["The surface stress is rough: in our test on one face of a metal, it went from 0.8 to 1.9 N/m with the mesh and the thickness.", "The cut breaks 18.2 Sc–Sc (3.68 Å), 9.1 Sc–Se (2.69 Å) and 4.6 Sc–S (2.67 Å) bonds per nm², for the two new faces together.", "The slab is bare and stoichiometric. A learned potential (PET-OMat) chose its cut and starting positions, from which r²SCAN relaxed it. A reconstruction may have been missed, and no other thickness was tried."], "values": {"surface_energy_J_per_m2": 0.5, "work_function_eV": 2.93, "tensile_surface_stress_averaged_over_directions_N_per_m": 2.9, "outer_atoms_move_out_from_slab_middle_A": {"Sc": {"least": -0.26, "greatest": -0.15}, "S": 0.13, "Se": 0.27}}, "structure": {"cell": {"a": 3.806, "b": 5.341, "c": 11.526}, "sites": [["Sc", "2a", 0, 0, 0], ["Sc", "4i", 0, 0, 0.3548], ["Se", "4j", 0.5, 0, 0.1719], ["S", "2d", 0.5, 0, 0.5]], "relaxed_in": "r²SCAN", "starting_structure": "a calculated one from the Alexandria database", "slab": {"atoms": 30, "thickness_A": 13.4, "surface_cell": {"a": 3.81, "b": 11.53, "gamma": 90.0}}}, "ground_state": {"method": "r²SCAN", "program": "dft", "energy_above_hull_meV_per_atom": 47, "magnetic_order": "none"}, "run_times": {"this_property": ["The learned potential PET-OMat, first guess at the structure, which DFT may not use (6 atoms): 9 s on 4 vCPUs (AMD EPYC).", "The learned potential PET-OMat, screening and relaxations of candidate slabs, 3 runs (at most 112 atoms): from 22 s (1 face) to 3.0 min (14 faces) on 16 vCPUs (AMD EPYC), summing to 4.1 min.", "r²SCAN relaxation in a fixed cell, 4 runs (cell with vacuum): from 16 s (18 atoms, 70 k-points, 5 steps) to 74 s (36 atoms, 30 k-points, 6 steps) on 16 vCPUs (AMD EPYC), summing to 2.9 min.", "r²SCAN single point, 8 runs: from 16 s (6 atoms, 1,875 k-points) to 69 s (36 atoms, 72 k-points, cell with vacuum) on 16 vCPUs (AMD EPYC), summing to 4.5 min.", "Together these used 3.1 vCPU-hours.", "These runs were for 4 cuts of its faces together."]}}